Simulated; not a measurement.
{"formula": "Sr2TmTaO6", "space_group": "P2_1/c", "property": "lattice thermal conductivity", "of": {"temperature_K": 300}, "method": {"name": "the phonons' Boltzmann equation with three-phonon, four-phonon and isotope scattering, and wave-like tunnelling between branches, on forces from r²SCAN", "program": "Our DFT code, phono3py 4.13 and FourPhonon 1.3, with our own scripts for the force constants", "known_error": "In our test of r²SCAN near 300 K on 44 crystals that are bonded in three dimensions, it lay typically 13% above single crystals' measured values and 50% above polycrystals', and one in ten was off by a factor of 2."}, "notes": ["The conductivity is a mean over directions, for the perfect lattice as it is at 0 K, whether or not that survives to this temperature.", "The force constants were fitted to the forces in 70 randomly displaced supercells, with Born charges found by perturbation theory in our DFT code with r²SCAN.", "The strongest bonds set the cubic forces' share, which says little of a loosely held atom.", "The carriers' medians are weighted by the heat that each mode carries, and that of the free path needn't be the product of the other two. These medians follow whichever modes still carry the heat, so more scattering can raise them.", "Branches are counted from the lowest at each wavevector.", "The phonons' mesh has 405 wavevectors, and a listed mode's share of the heat is that of all its equivalent wavevectors together. The modes nearest Γ also stand for the longer waves that the mesh misses, so their shares, and those of the lowest frequencies, depend on the mesh.", "Tunnelling between branches is in the conductivity, and is left out of the shares of the heat and of the medians.", "The 4f levels of Tm, which scatter phonons and hold heat in a real crystal, are left out.", "Wavevectors q are in the reciprocal axes of the conventional cell.", "Our tests of these vibrations against measurement had no crystal with a partly filled 4f shell in the core.", "The values leave out spin–orbit coupling.", "The remaining notes are on the crystal's structure and ground state.", "Tm is calculated as trivalent, with its 4f electrons held in the core, so their moment and levels are left out. Its PAW file is pslibrary's, regenerated with an added f projector that was set by agreement with VASP.", "Tm's empty 4f level may really lie below the conduction band, and narrow the gap.", "The gap in r²SCAN is usually too narrow, unless a real 4f level lies inside it.", "The ground state's values with spin–orbit coupling are our DFT code's without it, plus the changes that VASP finds in r²SCAN, since our DFT code can't add it with our PAW files that hold 4f electrons in the core."], "caution": "The crystal's structure or ground state is in some doubt; see the notes after the results.", "values": {"conductivity_W_per_m_K": 3.4, "conductivity_by_axis_W_per_m_K": {"a": 3.4, "b": 3.4, "c": 3.5}, "principal_conductivities_W_per_m_K": [3.4, 3.4, 3.6], "isotopically_pure_conductivity_W_per_m_K": 3.4, "conductivity_in_100_nm_grains_W_per_m_K": 2.6, "conductivity_by_axis_within_one_100_nm_grain_W_per_m_K": {"a": 2.6, "b": 2.5, "c": 2.6}, "frequency_below_which_heat_is_carried_in_100_nm_grains_cm-1": {"50%": 77, "90%": 275}, "percent_of_heat_by_the_lowest_three_branches_in_100_nm_grains": 53, "lattice_thermal_diffusivity_mm2_per_s": 1.4, "isochoric_heat_capacity_MJ_per_m3_K": 2.45, "heat_carriers": {"median_free_path_nm": 19, "median_speed_km_per_s": 2.7, "median_lifetime_ps": 7.4, "percent_of_heat_capacity_that_carries_half_the_heat": 0.68}, "frequency_below_which_heat_is_carried_cm-1": {"50%": 60, "90%": 196}, "percent_of_heat_by_frequency_cm-1": {"0 to 50": 42, "50 to 100": 28, "100 to 150": 16, "150 to 200": 4, "200 to 250": 2, "250 to 300": 2, "300 to 350": 2, "over 350": 4}, "percent_of_heat_by_branch": {"1": 22, "2": 19, "3": 24, "4": 1, "5": 2, "6": 1, "7 to 60": 31}, "modes_that_carry_the_most_heat": [{"branch": 3, "at": "q = (1/9, 0, −1/5)", "equivalent_wavevectors": 2, "frequency_cm-1": 43, "speed_km_per_s": 5.7, "lifetime_ps": 23, "percent_of_heat": 3.5}, {"branch": 3, "at": "q = (0, 1/9, 1/5)", "equivalent_wavevectors": 4, "frequency_cm-1": 61, "speed_km_per_s": 5.6, "lifetime_ps": 13, "percent_of_heat": 3.3}, {"branch": 3, "at": "q = (1/9, 0, 0)", "equivalent_wavevectors": 2, "frequency_cm-1": 46, "speed_km_per_s": 5.6, "lifetime_ps": 22, "percent_of_heat": 3.3}, {"branch": 3, "at": "q = (0, 1/9, 0)", "equivalent_wavevectors": 2, "frequency_cm-1": 37, "speed_km_per_s": 5.6, "lifetime_ps": 24, "percent_of_heat": 3.1}, {"branch": 3, "at": "q = (1/9, 1/9, −1/5)", "equivalent_wavevectors": 4, "frequency_cm-1": 57, "speed_km_per_s": 5.5, "lifetime_ps": 11, "percent_of_heat": 2.7}, {"branch": 3, "at": "q = (0, 0, 1/5)", "equivalent_wavevectors": 2, "frequency_cm-1": 49, "speed_km_per_s": 5.8, "lifetime_ps": 15, "percent_of_heat": 2.6}, {"branch": 1, "at": "q = (0, 1/9, 0)", "equivalent_wavevectors": 2, "frequency_cm-1": 21, "speed_km_per_s": 3.3, "lifetime_ps": 54, "percent_of_heat": 2.4}, {"branch": 3, "at": "q = (1/9, 1/9, 0)", "equivalent_wavevectors": 4, "frequency_cm-1": 60, "speed_km_per_s": 5.5, "lifetime_ps": 8.6, "percent_of_heat": 2.0}], "heat_capacity_weighted_anharmonic_linewidth_percent_of_frequency": 2.9, "cubic_forces_at_classical_thermal_displacements_percent_of_harmonic": 15, "four_phonon_percent_of_heat_carrying_phonons_scattering": 11, "tunnelling_percent_of_conductivity": 14}, "structure": {"cell": {"a": 5.78, "b": 5.832, "c": 10.015, "beta": 125.1}, "sites": [["Sr", "4e", 0.2569, 0.0323, 0.7498], ["Tm", "2a", 0, 0, 0], ["Ta", "2d", 0.5, 0, 0.5], ["O", "4e", 0.188, 0.0195, 0.263], ["O", "4e", 0.2655, 0.7021, 0.0384], ["O", "4e", 0.3409, 0.2262, 0.0409]], "relaxed_in": "r²SCAN", "starting_structure": "a measured one from the Crystallography Open Database"}, "ground_state": {"method": "r²SCAN", "program": "our DFT code", "energy_above_hull_meV_per_atom": 0, "magnetic_order_without_4f_moments": "none"}, "notes_on_the_results": {"notes": ["The direction of the lowest principal value lies 10° from a.", "The conductivity would be 11% higher without four-phonon scattering, and unchanged in the relaxation-time approximation.", "Our own correction for the longest sound waves, which phono3py's mesh samples poorly, gives 14% of the conductivity.", "The grains' walls are taken to scatter every phonon. The conductivity in grains includes 0.50 W/(m K) of tunnelling, which was calculated again with the walls' scattering added to the modes' widths. The values by axis within one grain include tunnelling.", "Tunnelling isn't calculated again for the mean values without four-phonon scattering and with one isotope of each element, but is held at 0.49 W/(m K).", "By the fitted force constants, the lowest optical mode at Γ is 84 cm⁻¹, with 32% of its kinetic energy on Ta, 28% on Tm, 27% on Sr and 14% on O; and the lowest mode of the waves that double the cell, at q = (0, 0, 1/2), is 59 cm⁻¹, with 30% of its kinetic energy on Tm, 30% on Sr, 27% on Ta and 13% on O. A mode can be low because its atoms are heavy, so these shares needn't show which atom is held most loosely.", "A separate calculation of its harmonic spectrum, by frozen waves, found no imaginary mode at its own wavevectors.", "The remaining notes are on the crystal's structure and ground state.", "Learned potentials relaxed some other structures of this formula and put them higher, and DFT didn't calculate them, so one may still be lower."]}, "run_times": {"this_property": ["Drawing of randomly displaced supercells: 2 s on 4 vCPUs (AMD EPYC).", "Our DFT code, r²SCAN single point, 74 runs: from 7 s (80 atoms, 3 k-points) to 38 s (100 atoms, 2×2×2 k-mesh) on 16 vCPUs (AMD EPYC), summing to 20 min.", "Our DFT code, r²SCAN DFPT permittivity and Born charges with their ground state (20 atoms, 36 k-points, 144-point k-mesh for the field's response in a reduced basis): 2.5 min on 16 vCPUs (AMD EPYC).", "phono3py and FourPhonon, phonon Boltzmann transport with three-phonon scattering and randomly sampled four-phonon processes, after a fit of force constants to given forces (20 atoms, 405 three-phonon q-points): 6.6 min on 16 vCPUs (AMD EPYC).", "Together these used 7.7 vCPU-hours."]}}